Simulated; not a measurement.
{"material": "amorphous SiO₂/largely crystalline HfO₂ with an oxide layer of 75% Nb and 25% Sn", "family": "dipole layers between amorphous silica and largely crystalline hafnia", "design": {"dopant": "Nb", "codopant": "Sn", "share": 25}, "added_cations_1e14_per_cm2": {"Nb": 5.44, "Sn": 1.81}, "method": "Learned potentials made this structure. NEP89 quenched the two films, and PET-MAD relaxed them, and then, with every mass set to 25 u, melted the middle of the stack at 5000 K, held it at 3200 K for 4.5 ps, cooled it to 1400 K in 9 ps and then to 100 K, and relaxed it. r²SCAN at 500 eV (PAW, Γ point, dipole correction) then relaxed it for up to 12 steps, towards 0.12 eV/Å. Atoms tagged 0 stayed where the potentials put them, and those tagged 2 moved as one body. The undoped stacks' and crystalline oxides' values were calculated beforehand in the DFT code, with the same PAW files. A threshold shift is the vacuum step of a blank, which is the same stack with a layer of HfO₂, less this stack's.", "check_against_measurements": "This method missed its check: for six elements, differences between mean shifts were 0.32 V off, where 0.25 was allowed and predicting no change gives 0.44. That supports a large change's direction, and not its size. The other quantities are unchecked. No measured shift was compared for Nb. No measured shift was compared for Sn.", "limits": "There is no silicon channel, gate metal or fixed charge, and the layer was put at the interface by hand. The potentials have no explicit long-range electrostatics. PET-MAD's energies favour large dipoles more than r²SCAN's do, so it probably exaggerates differences between layers. The slab's free faces can set its gap. The melt's height is fixed by an assumed volume for each oxide, which the added thickness mostly repeats.", "note": "This is one small glass. Its step scatters from glass to glass by 0.6 to 1.2 V, depending on the layer, so only the mean of many is a prediction. A state's shares are as the DFT code divides it among the atoms, and another division would give other shares.", "zero_of_the_shifts": "The blank only adds HfO₂ to HfO₂, which should shift nothing, yet its vacuum step lies 0.26 ± 0.05 V from that of the stack with no layer, for an unknown cause. So the zero of these shifts is unsure by about that much, and those from the blank were mostly more negative than the measured ones. This layer's mean shift is negative from the blank and positive from the stack with no layer, so the calculation doesn't show which way it moves a threshold.", "threshold_shift_of_all_cells_V": {"mean": -0.261, "standard_error": 0.077, "cells": 123, "mean_from_the_stack_with_no_layer": 0.012}, "r2SCAN": {"vacuum_step_hafnia_less_silica_eV": -1.719, "slab_gap_eV": 3.196, "highest_filled_state_shares": {"O": 0.95, "Si": 0.03, "Hf": 0.0, "Nb": 0.0, "Sn": 0.02}, "lowest_empty_state_shares": {"O": 0.33, "Si": 0.01, "Hf": 0.07, "Nb": 0.56, "Sn": 0.03}, "threshold_shift_V": 0.985, "largest_force_left_eV_per_angstrom": 0.175, "dopants": {"Nb": {"effective_coordination_number": 4.29, "oxygen_bond_angstrom": 1.887, "share_of_its_oxygens_on_Si": 0.26, "share_of_its_oxygens_on_Hf": 0.67}, "Sn": {"effective_coordination_number": 5.34, "oxygen_bond_angstrom": 2.049, "share_of_its_oxygens_on_Si": 0.36, "share_of_its_oxygens_on_Hf": 0.55}}, "Si_O_Si_bridges": 43, "oxygens_on_one_Si": 11, "O_O_bonds": 0}, "structure_from_the_learned_potentials": {"cell_angstrom": [10.5, 10.5, 30.0], "elements": "O O Si O O O O O O O Si O O O Si Si O O Si Si O O Si Si O O Si O Si Si O Si Si Si Si Si O Si Si O Si O Si O O O O O Si O O O O O O Si O O O O O O O Si O O Si O O O O O O Hf Hf Hf O O O Hf O O O O O Hf O O O Hf Hf Hf O O O Hf O O O O O Hf O O O O O O O Hf O O O O Hf O Hf O O Hf Hf O O O Hf O O O O O Hf O Hf Hf Hf Hf O Hf O O O Hf O Hf Nb O O O O O Nb O O O O O O Nb Sn O O O O O Nb O Nb Sn O O Nb", "tags": "101000101101001011110110100000111000111111111010111100001000001000010111221122212111221111121222212112122121221211111212211122222221111211122221111111111111111111111111111", "positions_angstrom": [[8.323, 8.61, 10.236], [10.096, 2.97, 6.285], [10.293, 0.524, 14.559], [10.276, 7.886, 8.409], [8.275, 9.634, 7.765], [0.673, 5.413, 7.527], [8.177, 4.558, 10.642], [6.567, 9.819, 5.62], [1.251, 6.371, 9.988], [0.062, 1.497, 13.26], [7.968, 6.648, 6.634], [3.737, 6.492, 11.282], [10.433, 0.871, 7.83], [6.603, 4.826, 8.626], [5.184, 7.077, 11.776], [10.237, 1.318, 6.275], [5.236, 6.945, 13.411], [10.11, 4.113, 13.548], [7.481, 1.468, 11.614], [2.337, 5.651, 10.979], [8.426, 7.992, 5.778], [3.493, 2.349, 11.335], [4.932, 2.781, 11.905], [3.906, 7.888, 8.184], [3.141, 10.235, 11.82], [9.047, 0.356, 5.651], [1.273, 0.52, 8.661], [5.052, 3.951, 6.805], [8.095, 9.594, 6.152], [8.754, 8.41, 8.717], [5.598, 3.865, 10.903], [2.516, 9.222, 10.688], [3.062, 2.786, 9.847], [2.573, 0.771, 6.121], [4.541, 2.48, 7.256], [5.128, 10.182, 6.286], [1.68, 8.274, 11.76], [9.808, 2.794, 12.696], [7.366, 8.926, 11.5], [7.866, 8.026, 12.773], [6.648, 4.884, 10.253], [10.159, 5.894, 18.279], [0.614, 5.386, 13.669], [2.727, 4.366, 10.03], [1.706, 5.262, 12.444], [2.347, 10.496, 7.557], [5.899, 1.492, 11.833], [4.578, 6.407, 8.036], [9.031, 3.288, 10.116], [10.251, 3.03, 11.15], [6.321, 6.296, 10.933], [8.039, 1.975, 10.154], [7.896, 7.128, 8.203], [5.435, 1.147, 6.967], [3.135, 2.264, 6.459], [9.962, 4.317, 7.248], [7.814, 10.422, 11.869], [4.354, 2.448, 8.862], [2.32, 7.533, 7.946], [6.473, 6.124, 6.277], [8.878, 5.3, 6.524], [1.109, 0.936, 5.44], [3.691, 8.655, 9.651], [0.96, 6.769, 8.421], [9.624, 3.639, 8.694], [4.681, 8.892, 7.171], [5.628, 5.337, 7.428], [1.802, 1.939, 9.288], [3.78, 10.468, 5.361], [10.193, 9.411, 13.97], [3.421, 5.334, 14.816], [1.292, 9.92, 9.819], [5.987, 5.576, 22.628], [7.242, 2.074, 24.209], [3.837, 7.264, 18.479], [6.735, 8.804, 17.109], [8.71, 5.578, 22.815], [5.988, 2.075, 22.627], [5.95, 0.325, 24.584], [1.296, 5.508, 17.201], [5.948, 7.331, 24.584], [3.082, 8.246, 14.444], [5.762, 5.25, 15.75], [5.079, 9.179, 18.743], [0.695, 3.827, 24.576], [9.827, 7.326, 23.102], [10.366, 1.336, 16.036], [7.699, 0.471, 17.54], [7.675, 8.903, 18.952], [4.462, 3.631, 15.264], [6.07, 1.971, 20.502], [7.244, 9.073, 24.209], [2.067, 0.38, 20.515], [3.463, 2.077, 22.824], [5.991, 9.071, 22.626], [9.825, 3.826, 23.101], [0.696, 0.326, 24.576], [10.189, 7.476, 20.919], [8.712, 9.075, 22.816], [5.962, 10.175, 15.735], [7.323, 0.322, 20.537], [4.574, 7.329, 23.114], [8.203, 2.473, 12.677], [8.392, 7.324, 24.632], [3.137, 3.826, 24.636], [4.865, 7.363, 20.863], [5.949, 3.829, 24.584], [7.536, 2.793, 19.546], [8.39, 3.826, 24.628], [1.987, 9.075, 24.209], [2.398, 3.118, 20.0], [0.695, 7.326, 24.576], [2.586, 8.625, 19.388], [10.077, 0.257, 20.978], [6.216, 9.037, 20.536], [6.161, 2.553, 15.711], [0.806, 2.068, 20.553], [0.738, 5.57, 22.62], [10.062, 3.654, 20.861], [1.988, 5.574, 24.208], [7.244, 5.576, 24.209], [2.468, 0.808, 17.697], [7.524, 6.851, 17.588], [5.081, 3.896, 20.85], [9.826, 0.327, 23.103], [3.46, 9.079, 22.823], [3.136, 0.327, 24.639], [3.461, 5.578, 22.822], [0.735, 2.074, 22.622], [8.392, 0.325, 24.631], [4.576, 0.327, 23.115], [8.357, 3.953, 17.08], [8.933, 7.229, 19.374], [3.582, 0.138, 19.244], [0.908, 9.094, 20.486], [4.577, 3.829, 23.112], [8.44, 6.111, 14.979], [6.233, 5.762, 20.582], [0.914, 5.448, 15.268], [0.737, 9.072, 22.621], [8.708, 2.076, 22.815], [1.989, 2.076, 24.208], [3.135, 7.326, 24.637], [9.143, 3.814, 19.005], [7.178, 1.037, 15.818], [4.83, 3.359, 13.379], [2.609, 5.578, 18.985], [8.194, 8.618, 15.737], [3.796, 3.732, 17.328], [8.04, 5.35, 19.751], [9.01, 7.875, 14.183], [7.422, 7.42, 20.86], [1.498, 0.187, 14.815], [4.662, 1.926, 19.086], [10.153, 9.133, 18.906], [10.043, 1.839, 18.92], [8.553, 0.7, 14.64], [3.786, 4.012, 19.119], [8.863, 0.218, 19.217], [1.02, 3.515, 17.438], [4.816, 0.183, 20.981], [2.727, 6.942, 16.868], [5.77, 8.607, 11.445], [5.1, 7.669, 16.684], [1.589, 1.946, 16.512], [10.367, 6.81, 13.412], [7.498, 5.422, 16.377], [2.022, 9.498, 13.33], [2.72, 2.566, 15.227], [5.136, 5.632, 18.883], [4.203, 6.946, 15.046]]}, "structure_after_r2SCAN": {"cell_angstrom": [10.5, 10.5, 30.0], "elements": "O O Si O O O O O O O Si O O O Si Si O O Si Si O O Si Si O O Si O Si Si O Si Si Si Si Si O Si Si O Si O Si O O O O O Si O O O O O O Si O O O O O O O Si O O Si O O O O O O Hf Hf Hf O O O Hf O O O O O Hf O O O Hf Hf Hf O O O Hf O O O O O Hf O O O O O O O Hf O O O O Hf O Hf O O Hf Hf O O O Hf O O O O O Hf O Hf Hf Hf Hf O Hf O O O Hf O Hf Nb O O O O O Nb O O O O O O Nb Sn O O O O O Nb O Nb Sn O O Nb", "tags": "101000101101001011110110100000111000111111111010111100001000001000010111221122212111221111121222212112122121221211111212211122222221111211122221111111111111111111111111111", "positions_angstrom": [[8.318, 8.609, 10.239], [10.096, 2.97, 6.285], [10.71, 0.37, 14.486], [10.276, 7.886, 8.409], [8.275, 9.634, 7.765], [0.673, 5.413, 7.527], [8.203, 4.423, 10.676], [6.567, 9.819, 5.62], [1.294, 6.334, 9.974], [0.408, 1.378, 13.196], [7.968, 6.648, 6.634], [3.886, 6.426, 11.154], [10.433, 0.871, 7.83], [6.603, 4.826, 8.626], [5.295, 6.948, 11.769], [10.237, 1.318, 6.275], [5.331, 6.606, 13.384], [10.396, 3.948, 13.544], [7.621, 1.402, 11.648], [2.457, 5.628, 10.89], [8.426, 7.992, 5.778], [3.555, 2.334, 11.321], [5.009, 2.782, 11.84], [3.906, 7.888, 8.184], [3.221, 10.209, 11.823], [9.047, 0.356, 5.651], [1.273, 0.52, 8.661], [5.052, 3.951, 6.805], [8.095, 9.594, 6.152], [8.754, 8.41, 8.717], [5.589, 3.904, 10.846], [2.601, 9.22, 10.66], [3.079, 2.763, 9.839], [2.573, 0.771, 6.121], [4.541, 2.48, 7.256], [5.128, 10.182, 6.286], [1.924, 8.137, 11.703], [10.062, 2.642, 12.672], [7.431, 8.856, 11.568], [8.054, 7.987, 12.811], [6.716, 4.849, 10.234], [10.918, 5.597, 18.081], [0.866, 5.248, 13.557], [2.781, 4.345, 9.936], [1.985, 5.126, 12.381], [2.347, 10.496, 7.557], [6.041, 1.55, 11.798], [4.578, 6.407, 8.036], [9.119, 3.211, 10.125], [10.38, 2.98, 11.116], [6.491, 6.279, 10.92], [8.201, 1.853, 10.185], [7.896, 7.128, 8.203], [5.435, 1.147, 6.967], [3.135, 2.264, 6.459], [9.962, 4.317, 7.248], [7.831, 10.352, 11.958], [4.354, 2.448, 8.862], [2.32, 7.533, 7.946], [6.473, 6.124, 6.277], [8.878, 5.3, 6.524], [1.109, 0.936, 5.44], [3.768, 8.676, 9.627], [0.96, 6.769, 8.421], [9.624, 3.639, 8.694], [4.681, 8.892, 7.171], [5.628, 5.337, 7.428], [1.807, 1.926, 9.299], [3.78, 10.468, 5.361], [10.703, 9.242, 13.836], [3.734, 5.038, 15.346], [1.343, 9.91, 9.83], [6.852, 5.198, 22.456], [8.107, 1.696, 24.037], [4.55, 6.909, 18.43], [7.379, 8.488, 17.032], [9.575, 5.201, 22.642], [6.853, 1.697, 22.455], [6.815, -0.052, 24.412], [2.018, 5.254, 16.919], [6.813, 6.953, 24.411], [3.332, 7.991, 14.471], [6.275, 4.901, 15.627], [5.857, 8.826, 18.609], [1.56, 3.449, 24.403], [10.691, 6.949, 22.93], [10.733, 1.162, 15.97], [8.308, 0.154, 17.477], [8.476, 8.559, 18.79], [4.948, 3.329, 15.241], [6.938, 1.602, 20.32], [8.109, 8.695, 24.037], [2.882, 0.041, 20.396], [4.327, 1.7, 22.651], [6.856, 8.694, 22.453], [10.69, 3.449, 22.929], [1.561, -0.052, 24.404], [11.004, 7.116, 20.736], [9.577, 8.698, 22.643], [6.559, 9.845, 15.683], [8.163, -0.058, 20.401], [5.439, 6.952, 22.941], [8.454, 2.311, 12.726], [9.257, 6.947, 24.46], [4.002, 3.449, 24.463], [5.684, 6.983, 20.688], [6.814, 3.451, 24.412], [8.422, 2.403, 19.367], [9.254, 3.449, 24.455], [2.852, 8.698, 24.037], [3.222, 2.762, 19.937], [1.56, 6.949, 24.404], [3.412, 8.29, 19.37], [10.884, -0.084, 20.81], [7.028, 8.675, 20.381], [6.628, 2.201, 15.507], [1.602, 1.71, 20.379], [1.603, 5.193, 22.447], [10.879, 3.284, 20.633], [2.853, 5.197, 24.036], [8.109, 5.199, 24.036], [3.094, 0.485, 17.63], [8.103, 6.518, 17.456], [5.935, 3.514, 20.691], [10.69, -0.05, 22.931], [4.325, 8.701, 22.651], [4.001, -0.05, 24.466], [4.326, 5.2, 22.65], [1.6, 1.697, 22.449], [9.256, -0.052, 24.458], [5.441, -0.05, 22.942], [8.96, 3.689, 16.899], [9.737, 6.88, 19.204], [4.356, -0.176, 19.104], [1.695, 8.758, 20.333], [5.442, 3.451, 22.94], [8.785, 5.975, 14.796], [7.074, 5.379, 20.397], [1.233, 5.44, 15.122], [1.602, 8.694, 22.449], [9.573, 1.698, 22.643], [2.854, 1.698, 24.035], [3.999, 6.949, 24.464], [9.999, 3.486, 18.722], [7.72, 0.75, 15.772], [4.967, 3.366, 13.314], [3.392, 5.206, 18.769], [8.912, 8.38, 15.742], [4.534, 3.218, 17.298], [8.87, 4.978, 19.556], [9.388, 7.736, 14.042], [8.232, 7.047, 20.682], [1.91, 0.057, 14.801], [5.505, 1.525, 18.943], [10.953, 8.803, 18.738], [10.891, 1.432, 18.684], [8.984, 0.371, 14.5], [4.574, 3.659, 19.025], [9.649, -0.127, 19.026], [1.575, 3.266, 17.327], [5.647, -0.192, 20.824], [3.237, 6.918, 16.914], [5.834, 8.513, 11.606], [5.684, 7.35, 16.53], [2.057, 1.567, 16.487], [10.609, 6.635, 13.157], [8.014, 5.121, 16.213], [2.31, 9.255, 13.333], [3.181, 2.28, 15.263], [5.915, 5.259, 18.737], [4.502, 6.724, 15.115]]}, "run_times": ["melt and quench of 2 cells with the learned potential PET-MAD, 64 runs (171 atoms): 3,361 to 6,929 s each on 4 vCPUs (AMD EPYC, Intel Xeon).", "r²SCAN relaxation, 128 runs (171 atoms): 155 to 892 s each on 16 vCPUs (AMD EPYC, Intel Xeon).", "HSE06 single point, 4 runs (171 atoms): 633 to 824 s each on 16 vCPUs (AMD EPYC, Intel Xeon)."]}